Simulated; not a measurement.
{"formula": "Zn3GaRhO6", "space_group": "R3m", "property": "band gap under pressure", "method": {"name": "r²SCAN, from cells of slightly less and more volume with the shape and atoms relaxed, at 0 K", "program": "dft", "known_error": "In our tests of r²SCAN on nine mostly stiff crystals without moments, the gap's dE/d ln V was on average 1.0 eV from the measured one and its dE/dP 7 meV per GPa, though a soft crystal's error per GPa can be many times that."}, "notes": ["The remaining notes are on the crystal's structure and ground state.", "The gap of an oxide of Zn, Cd, In or tetravalent Sn in r²SCAN is often half the real one."], "structure": {"cell": {"a": 3.224, "c": 41.029}, "sites": [["Zn", "3a", 0, 0, 0], ["Zn", "3a", 0, 0, 0.1286], ["Zn", "3a", 0, 0, 0.5258], ["Ga", "3a", 0, 0, 0.3976], ["Rh", "3a", 0, 0, 0.2629], ["O", "3a", 0, 0, 0.0644], ["O", "3a", 0, 0, 0.1766], ["O", "3a", 0, 0, 0.3493], ["O", "3a", 0, 0, 0.4461], ["O", "3a", 0, 0, 0.5735], ["O", "3a", 0, 0, 0.9524]], "relaxed_in": "r²SCAN", "starting_structure": "a calculated one, made by putting other elements into a structure from the Materials Project or the Crystallography Open Database and relaxing it with the learned potential PET-OMat"}, "values": {"gap_slope_with_pressure_meV_per_GPa": 16.8, "gap_slope_with_log_volume_eV": -3.09, "least_direct_gap_slope_with_log_volume_eV": -2.95, "hydrostatic_bulk_modulus_GPa": 184}, "ground_state": {"method": "r²SCAN", "program": "dft", "energy_above_hull_meV_per_atom": 32, "band_gap_eV": 0.85, "magnetic_order": "none"}, "notes_on_the_results": {"notes": ["With 2% less and more volume (steps of 0.02 in ln V), and the shape and atoms relaxed, the pressure changes by +3.84 and −3.51 GPa, which is a bulk modulus of 184 GPa. Each 1% of volume changes a by 0.31% and c by 0.37%.", "The r²SCAN gap changes by +62 meV when squeezed and by −62 meV when stretched, so dE/d ln V is −3.09 eV and dE/dP is 16.8 meV per GPa.", "The least direct gap changes by +59 meV when squeezed and by −59 meV when stretched, so its dE/d ln V is −2.95 eV and its dE/dP is 16.0 meV per GPa."]}, "run_times": {"this_property": ["r²SCAN relaxation in a fixed cell, 5 runs (11 atoms, 361 k-points): from 6 s (1 step) to 15 s (5 steps) on 16 vCPUs (AMD EPYC), summing to 51 s.", "r²SCAN single point with band energies, 3 runs (11 atoms, 200 k-points, bands at 36 k-points): 14 to 16 s each on 4 vCPUs (AMD EPYC), summing to 45 s.", "Together these used 17 vCPU-minutes."]}}